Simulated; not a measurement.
{"formula": "Y3RhZn8", "space_group": "R3m", "property": "relaxed structure and formation energy", "method": {"name": "r²SCAN", "program": "dft", "known_error": "On alloys and other crystals with few anions or none in our tests, it missed measured formation enthalpies by 0.05 eV per atom and volumes by 1.5% on average. Its competing phases and elements may have used any of our builds. Put on one zero, their energies agreed within 0.13 meV per atom in nine of ten, but about one magnetic run in fifty ended in another state."}, "notes": ["A learned potential took the relaxation's first steps, and DFT finished it. No distortion of lower symmetry was looked for, except any that an order of spins or orbitals brings, so the crystal may be unstable against one.", "The hull is built from a list of measured and predicted phases of these elements, in the same method. Most of those were relaxed by a learned potential and then loosely by DFT, which in a few left the potential's cell as it was.", "In our tests the cohesive energies of 22 transition metals missed by 0.4 eV per atom on average, and a compound carries its elements' errors in proportion.", "The states at the Fermi level are averaged over about 0.1 eV.", "A label such as Y1 counts that element's sites, in the structure's order.", "The formation energy is relative to hcp Y (ferromagnetic in r²SCAN, unlike the real metal; the moments lower that metal by about 40 meV per Y atom), fcc Rh and hcp Zn.", "Our list of phases has no other structure of this formula, so none was compared."], "structure": {"cell": {"a": 5.221, "c": 26.534}, "sites": [["Y", "3a", 0, 0, 0], ["Y", "3a", 0, 0, 0.126], ["Y", "3a", 0, 0, 0.5163], ["Rh", "3a", 0, 0, 0.6213], ["Zn", "3a", 0, 0, 0.3163], ["Zn", "3a", 0, 0, 0.8195], ["Zn", "9b", 0.1676, 0.8324, 0.9039], ["Zn", "9b", 0.1686, 0.8314, 0.3978]], "relaxed_in": "r²SCAN", "before_relaxation": {"source": "a calculated one from the Alexandria database", "space_group": "R3m", "cell": {"a": 5.284, "c": 26.677}, "sites": [["Y", "3a", 0, 0, 0], ["Y", "3a", 0, 0, 0.1259], ["Y", "3a", 0, 0, 0.5163], ["Rh", "3a", 0, 0, 0.6224], ["Zn", "3a", 0, 0, 0.3164], ["Zn", "3a", 0, 0, 0.8189], ["Zn", "9b", 0.1673, 0.8327, 0.9035], ["Zn", "9b", 0.1684, 0.8316, 0.3981]]}}, "values": {"formation_energy_eV_per_atom": -0.395, "energy_above_hull_meV_per_atom": 91, "cohesive_energy_eV_per_atom": 2.86, "band_gap_eV": 0.0, "states_at_fermi_level_per_eV_per_atom": 0.41, "unenhanced_sommerfeld_coefficient_mJ_per_K2_per_mol_of_atoms": 0.98, "density_g_per_cm3": 7.1, "volume_Å3_per_atom": 17.4, "magnetic_order": "none", "dimensions_of_bonding": 3, "is_polar": true, "nearest_neighbours_Å": {"Zn–Zn": 2.58, "Y–Rh": 2.79, "Y–Zn": 2.97}, "neighbours": {"Y1": "12 Zn (3 at 2.97, 3 at 3.05 and 6 at 3.12 Å), 3 Rh at 3.25 Å and 1 Y at 3.34 Å", "Y2": "12 Zn (6 at 3.08, 3 at 3.10 and 3 at 3.31 Å) and 4 Y (1 at 3.34 and 3 at 3.37 Å)", "Y3": "1 Rh at 2.79 Å, 12 Zn (6 at 2.98, 3 at 3.12 and 3 at 3.49 Å) and 3 Y at 3.37 Å", "Rh": "4 Y (1 at 2.79 and 3 at 3.25 Å) and 12 Zn (6 at 2.94, 3 at 3.11 and 3 at 3.27 Å)", "Zn1": "6 Zn (3 at 2.58 and 3 at 2.65 Å), 3 Y at 3.05 Å and 3 Rh at 3.11 Å [icosahedron]", "Zn2": "6 Zn (3 at 2.71 and 3 at 2.78 Å) and 6 Y (3 at 3.10 and 3 at 3.12 Å) [icosahedron]", "Zn3": "6 Zn at 2.58 to 2.71 Å, 2 Rh at 2.94 Å and 4 Y (1 at 2.97, 2 at 2.98 and 1 at 3.31 Å) [icosahedron]", "Zn4": "6 Zn at 2.58 to 2.78 Å, 5 Y (2 at 3.08, 2 at 3.12 and 1 at 3.49 Å) and 1 Rh at 3.27 Å [icosahedron]"}, "lowest_mixture_of_other_formulas": [{"formula": "YZn2", "space_group": "Imma", "share_of_atoms": 0.5, "formation_energy_eV_per_atom": -0.453, "structure_is_by_analogy": true}, {"formula": "YRhZn4", "space_group": "F-43m", "share_of_atoms": 0.5, "formation_energy_eV_per_atom": -0.519, "structure_is_from": "Alexandria"}], "energy_above_that_mixture_meV_per_atom": 91}, "notes_on_the_results": {"notes": ["No lower state came from starting with parallel spins."]}, "run_times": {"relaxation_and_ground_state": ["The learned potential PET-MAD, first guess at the structure, which DFT may not use (12 atoms): 11 s on 4 vCPUs (AMD EPYC).", "r²SCAN single point, 5 runs (12 atoms): from 15 s (196 k-points, light settings) to 33 s (500 k-points) on 4 vCPUs (Intel Xeon), summing to 2.1 min.", "r²SCAN relaxation (12 atoms, 196 k-points, 5 steps): 7 s on 16 vCPUs (AMD EPYC).", "r²SCAN single point with band energies (12 atoms, 256 k-points, bands at 150 k-points): 21 s on 16 vCPUs (AMD EPYC).", "Together these used 17 vCPU-minutes."]}}